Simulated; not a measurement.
{"formula": "In4Ga5", "space_group": "I4/mmm", "property": "electric field gradients and quadrupole couplings", "method": {"name": "r²SCAN", "program": "dft", "known_error": "In our tests on 74 crystals, 83 quadrupole couplings of various elements lay typically 10% from the measured ones, and within 25% four times in five, though small ones can be far off."}, "notes": ["The gradients are for atoms at rest. Vzz is the tensor's principal value of largest size. A coupling is the size of eQVzz/h, for the isotope's tabulated quadrupole moment Q (Stone, IAEA, INDC(NDS)-0833, 2021). A site's number counts its element's sites in the structure's order.", "Spin–orbit coupling is left out, which can move the gradients at and beside In. In our tests it moved some heavy elements' by next to nothing, and Bi's in Bi₂Se₃ by over half."], "caution": "Some of these results are doubtful; see the notes after them.", "values": {"sites": {"In": {"Vzz_1e21_V_per_m2": 2.55, "asymmetry": 0.97, "isotope": "115In", "quadrupole_coupling_size_MHz": 47.6, "highest_NQR_line_MHz": 7.29}, "Ga1": {"Vzz_1e21_V_per_m2": 3.6, "asymmetry": 0.0, "Vzz_axis": "along c", "isotope": "69Ga", "quadrupole_coupling_size_MHz": 14.9, "highest_NQR_line_MHz": 7.44}, "Ga2": {"Vzz_1e21_V_per_m2": 2.99, "asymmetry": 0.39, "Vzz_axis": "along c", "isotope": "69Ga", "quadrupole_coupling_size_MHz": 12.4, "highest_NQR_line_MHz": 6.33}}}, "structure": {"cell": {"a": 9.009, "c": 4.813}, "sites": [["In", "8i", 0.3216, 0, 0], ["Ga", "2a", 0, 0, 0], ["Ga", "8h", 0.3436, 0.3436, 0]], "relaxed_in": "r²SCAN", "starting_structure": "a calculated one from the Alexandria database"}, "ground_state": {"method": "r²SCAN", "program": "dft", "energy_above_hull_meV_per_atom": 105, "magnetic_order": "none"}, "notes_on_the_results": {"notes": ["By Löwdin's projections, Ga1's p orbital along the axis of Vzz holds 0.54 electrons, and the two across it 0.64 each on average; Ga2's p orbital along the axis of Vzz holds 0.54 electrons, and the two across it 0.61 each on average. These counts move charge from anions to cations, so they compare only between sites with like neighbours, and to about 0.03 electron. In our tests an imbalance of under 0.2 electron followed the gradient poorly.", "At In, a coarser mesh of k-points may change the gradient by up to a quarter, or by 0.04 × 10²¹ V/m² where it is small.", "Where the asymmetry is near 1, Vzz's sign and axis say little.", "The remaining notes are on the crystal's structure and ground state.", "The crystal's relaxation moved far from the starting structure."]}, "run_times": {"this_property": ["r²SCAN single point with electric field gradients (9 atoms, 2,187 k-points): 17 s on 16 vCPUs (AMD EPYC).", "r²SCAN single point with electric field gradients (9 atoms, 1,029 k-points): 29 s on 4 vCPUs (AMD EPYC).", "r²SCAN single point (9 atoms, 648 k-points): 29 s on 4 vCPUs (AMD EPYC).", "Together these used 8.4 vCPU-minutes."]}}